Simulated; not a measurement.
{"formula": "Cs2RbAgF6", "space_group": "Fm-3m", "property": "magnetic ordering temperature, exchange couplings and magnons", "method": {"name": "r²SCAN fit to collinear orders' energies, with a classical Monte Carlo", "program": "The DFT code and UppASD 6.0.2", "known_error": "Our tests had too few crystals with such spins to give its error."}, "notes": ["The couplings are from the energies of collinear orders, with the relaxed crystal held. 10 runs were made, in cells of up to 40 atoms. The k-meshes have 12 to 36 points.", "The Curie–Weiss temperature is much rougher than an ordering temperature, and can have the wrong sign where couplings compete.", "A coupling's neighbours are the number of such pairs that an atom of its first site has, on average.", "With the same couplings, quantum spins S would have mean-field and Curie–Weiss temperatures (S + 1)/S times as large as these classical ones.", "The remaining notes are on the crystal's structure and ground state.", "r²SCAN can choose the wrong magnetic order, or give one to a crystal that really has none."], "caution": "Some of these results are doubtful; see the notes after them.", "structure": {"cell": {"a": 9.407}, "sites": [["Cs", "8c", 0.25, 0.25, 0.25], ["Rb", "4a", 0, 0, 0], ["Ag", "4b", 0.5, 0.5, 0.5], ["F", "24e", 0.2795, 0, 0]], "relaxed_in": "r²SCAN", "starting_structure": "a calculated one from the Alexandria database"}, "values": {"neel_temperature_K": 12, "mean_field_temperature_K": 17, "curie_weiss_temperature_K": -17, "model_keeps_the_order": true, "magnon_bandwidth_meV": 4.4, "mean_spins_with_what_they_induce_μB": {"Ag": 2.0}, "chief_couplings": [{"pair": "Ag–Ag", "distance_Å": 6.65, "neighbours": 12, "spins": "half opposed", "J_meV": 0.01}, {"pair": "Ag–Ag", "distance_Å": 9.41, "neighbours": 6, "spins": "opposed", "J_meV": -0.73}]}, "ground_state": {"method": "r²SCAN", "program": "dft", "energy_above_hull_meV_per_atom": 0, "magnetic_order": "antiferromagnetic"}, "notes_on_the_results": {"notes": ["They are fitted to E = −Σ J e·e over pairs of unit vectors, so a positive J favours parallel spins. There are 2 couplings, out to 9.4 Å, which take in those of longer bonds. The fit misses the energies by 0.00 meV per spin, where those energies span 4.4 meV per spin. Divalent silver is like divalent copper, for which KCuF₃ came out over four times too warm, and it has hardly been tested here.", "All of one atom's couplings add up to: Ag +4.36 meV. In such a sum each counts as positive where it favours this order. In the model, parallel spins lie 4.3 meV per spin above this order, with the structure held.", "In the model this order is stable against every small turn, so no spiral, canting or other order lies lower.", "The order's stiffness depends on distant couplings, which stand in for all longer ones, so the Monte Carlo's figure is rough.", "The magnons are from linear spin-wave theory without anisotropy, and long waves travel at 3.6 km/s. But the long waves depend too much on distant couplings for that to be given as a value.", "The remaining notes are on the crystal's structure and ground state.", "Without a U, the gap in r²SCAN of a compound with moments on an open d shell can be several times too narrow."]}, "run_times": {"this_property": ["r²SCAN single point, 4 runs (20 atoms, spin-polarised): from 15 s (25 k-points) to 26 s (36 k-points) on 4 vCPUs (Intel Xeon), summing to 82 s.", "r²SCAN single point, 6 runs (40 atoms, spin-polarised): from 7 s (16 k-points) to 19 s (12 k-points) on 16 vCPUs, summing to 69 s.", "UppASD, classical Heisenberg Monte Carlo temperature scan with the model's ground state and spin waves (2 spins and 18 couplings per cell, supercells of some thousands of spins): 19 s on 16 vCPUs (AMD EPYC).", "Together these used 29 vCPU-minutes."]}}